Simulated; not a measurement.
{"material": "amorphous SiO₂/largely crystalline HfO₂ with an oxide layer of 75% Ti and 25% Dy", "family": "dipole layers between amorphous silica and largely crystalline hafnia", "design": {"dopant": "Dy", "codopant": "Ti", "share": 75}, "added_cations_1e14_per_cm2": {"Dy": 1.81, "Ti": 5.44}, "method": "Learned potentials made this structure. NEP89 quenched the two films, and PET-MAD relaxed them, and then, with every mass set to 25 u, melted the middle of the stack at 5000 K, held it at 3200 K for 4.5 ps, cooled it to 1400 K in 9 ps and then to 100 K, and relaxed it. r²SCAN in our DFT code at 500 eV (PAW, Γ point, dipole correction) then relaxed it for up to 12 steps, towards 0.12 eV/Å. Atoms tagged 0 stayed where the potentials put them, and those tagged 2 moved as one body. The undoped stacks' and crystalline oxides' values were calculated beforehand in our DFT code, with the same PAW files. A threshold shift is the vacuum step of a blank, which is the same stack with a layer of HfO₂, less this stack's. The learned potential is poor for open 4f shells, so it melted Y in place of Dy, and only the DFT relaxation tells the two apart. There Dy is trivalent, with its 4f electrons held in the core, so their levels are left out of the gap.", "check_against_measurements": "This method missed its check: for six elements, differences between mean shifts were 0.32 V off, where 0.25 was allowed and predicting no change gives 0.44. That supports a large change's direction, and not its size. The other quantities are unchecked. Measured with Dy alone, in other stacks: about −0.25 V from a 1 nm cap, of which an unknown share reached the interface (Van Elshocht et al., Journal of Vacuum Science and Technology B 27, 209, 2009). Measured with Ti alone, in other stacks: about +0.25 V for 1 nm of its oxide (Maeng et al., Applied Physics Letters 96, 082905, 2010).", "limits": "There is no silicon channel, gate metal or fixed charge, and the layer was put at the interface by hand. The potentials have no explicit long-range electrostatics. PET-MAD's energies favour large dipoles more than r²SCAN's do, so it probably exaggerates differences between layers. The slab's free faces can set its gap. The melt's height is fixed by an assumed volume for each oxide, which the added thickness mostly repeats.", "note": "This is one small glass. Its step scatters from glass to glass by 0.6 to 1.2 V, depending on the layer, so only the mean of many is a prediction. A state's shares are as our DFT code divides it among the atoms, and another division would give other shares.", "caution": "Some of these results are doubtful; see the notes after them.", "zero_of_the_shifts": "The blank only adds HfO₂ to HfO₂, which should shift nothing, yet its vacuum step lies 0.26 ± 0.05 V from that of the stack with no layer, for an unknown cause. So the zero of these shifts is unsure by about that much, and those from the blank were mostly more negative than the measured ones. This layer's mean shift is negative from the blank and positive from the stack with no layer, so the calculation doesn't show which way it moves a threshold.", "threshold_shift_of_all_cells_V": {"mean": -0.011, "standard_error": 0.064, "cells": 127, "mean_from_the_stack_with_no_layer": 0.257}, "r2SCAN": {"vacuum_step_hafnia_less_silica_eV": -1.585, "slab_gap_eV": 3.294, "highest_filled_state_shares": {"O": 0.95, "Si": 0.05, "Hf": 0.0, "Ti": 0.0, "Dy": 0.0}, "lowest_empty_state_shares": {"O": 0.2, "Si": 0.01, "Hf": 0.01, "Ti": 0.78, "Dy": 0.0}, "threshold_shift_V": 0.559, "largest_force_left_eV_per_angstrom": 1.389, "dopants": {"Dy": {"effective_coordination_number": 4.84, "oxygen_bond_angstrom": 2.252, "share_of_its_oxygens_on_Si": 0.27, "share_of_its_oxygens_on_Hf": 0.64}, "Ti": {"effective_coordination_number": 4.42, "oxygen_bond_angstrom": 1.862, "share_of_its_oxygens_on_Si": 0.26, "share_of_its_oxygens_on_Hf": 0.61}}, "Si_O_Si_bridges": 44, "oxygens_on_one_Si": 8, "O_O_bonds": 0}, "structure_from_the_learned_potentials": {"cell_angstrom": [10.5, 10.5, 29.0], "elements": "O Si O Si O O O O O O Si O Si O O O O Si O Si O O O Si O O Si O O O O Si Si Si O O Si O Si O O O O O O O Si Si Si O Si O Si Si O Si O O O O Si O Si Si O O O O O O Si O O Hf O O O O O O O Hf O O Hf O O Hf Hf Hf Hf O O O O O Hf O O O O O Hf O Hf Hf Hf O Hf O Hf Hf O O O Hf O Hf Hf O O O O Hf O O O O O O Hf O O Hf O O Hf O O Hf Hf O O O O Ti O O O O O O O Ti Ti Ti O Dy Ti O O O Dy O O Ti O", "tags": "10001100010110110101101110011001111100011100111000100111100001000000010011211212221112221112221121211221212112211211211221221222211222112112221111111111111111111111111", "positions_angstrom": [[1.203, 2.728, 10.519], [8.499, 0.38, 6.467], [6.005, 5.307, 8.059], [9.253, 5.872, 7.002], [9.735, 0.309, 18.1], [6.862, 3.736, 10.099], [2.183, 1.842, 8.248], [8.112, 10.235, 7.91], [0.698, 2.908, 6.328], [6.847, 8.726, 9.005], [9.8, 2.844, 7.175], [9.31, 8.426, 19.339], [0.954, 1.651, 9.356], [5.594, 0.103, 7.441], [6.206, 2.709, 17.494], [9.374, 8.601, 10.103], [1.512, 9.627, 7.916], [5.882, 7.211, 11.406], [10.091, 1.973, 8.511], [8.135, 7.778, 9.41], [4.31, 4.057, 9.738], [7.318, 10.379, 5.455], [6.436, 0.711, 9.972], [4.162, 4.536, 11.299], [6.694, 10.07, 12.428], [7.854, 5.862, 6.17], [1.434, 7.113, 6.153], [2.232, 1.877, 12.83], [2.72, 8.598, 9.859], [1.994, 0.681, 5.887], [9.397, 4.352, 7.541], [3.221, 0.677, 13.248], [10.005, 9.885, 10.866], [1.547, 3.115, 12.056], [2.75, 7.96, 12.284], [5.05, 8.493, 10.874], [5.011, 2.874, 6.252], [5.503, 6.865, 5.952], [4.252, 7.87, 5.96], [7.297, 6.932, 10.6], [3.597, 10.412, 11.826], [0.682, 0.221, 10.123], [9.069, 6.907, 8.266], [4.816, 9.271, 5.244], [10.479, 9.423, 12.373], [4.79, 6.028, 11.324], [6.784, 3.556, 11.746], [2.5, 8.381, 8.308], [2.096, 2.129, 6.643], [8.59, 2.023, 6.445], [3.53, 8.903, 11.22], [5.71, 4.23, 5.671], [5.738, 3.947, 8.936], [6.657, 8.989, 13.608], [6.103, 7.569, 13.006], [7.252, 0.662, 11.396], [9.919, 4.881, 18.035], [1.685, 7.072, 7.772], [0.053, 6.23, 6.034], [9.991, 10.393, 6.161], [1.025, 9.971, 6.386], [5.228, 3.698, 12.191], [6.66, 10.376, 8.623], [6.28, 5.552, 6.458], [3.852, 8.416, 7.427], [5.303, 1.534, 5.37], [3.381, 3.003, 6.218], [5.571, 2.79, 7.797], [1.128, 8.597, 5.558], [0.184, 3.435, 12.866], [5.718, 0.02, 5.818], [2.946, 6.941, 5.467], [8.322, 2.695, 19.062], [4.757, 9.151, 18.484], [6.467, 9.236, 21.936], [4.819, 2.574, 19.743], [0.398, 7.318, 17.735], [6.464, 3.989, 21.938], [2.668, 4.331, 11.89], [8.217, 3.663, 23.748], [8.216, 8.914, 23.749], [4.714, 5.103, 22.231], [3.084, 5.559, 18.229], [1.236, 0.134, 19.986], [0.829, 9.158, 18.577], [9.965, 9.237, 21.933], [1.223, 1.221, 23.696], [8.215, 10.352, 22.223], [9.951, 1.596, 19.69], [3.115, 1.429, 19.416], [8.08, 4.106, 17.324], [9.968, 1.262, 21.742], [4.717, 1.221, 23.695], [2.963, 3.99, 21.938], [1.548, 5.248, 16.293], [1.365, 10.235, 16.887], [4.717, 10.351, 22.224], [4.71, 0.042, 20.084], [1.214, 3.661, 23.756], [8.493, 8.926, 16.712], [2.419, 10.02, 14.122], [6.466, 6.513, 21.746], [2.965, 7.767, 23.328], [2.801, 8.574, 18.514], [2.965, 2.514, 23.323], [4.761, 4.08, 18.262], [9.966, 2.516, 23.324], [8.355, 6.001, 16.427], [1.386, 4.097, 18.091], [1.211, 8.914, 23.75], [1.216, 5.101, 22.231], [10.06, 6.5, 19.574], [0.446, 2.565, 16.988], [2.968, 1.267, 21.736], [8.146, 0.265, 20.091], [2.851, 6.908, 19.752], [4.711, 3.661, 23.752], [6.373, 6.496, 19.693], [10.35, 6.302, 16.076], [9.969, 3.986, 21.937], [8.209, 1.224, 23.693], [1.238, 5.294, 19.98], [1.222, 6.473, 23.7], [1.214, 10.353, 22.223], [4.538, 4.826, 16.232], [2.97, 6.517, 21.744], [2.964, 9.241, 21.941], [9.965, 6.513, 21.746], [8.218, 6.473, 23.701], [8.226, 5.697, 20.11], [6.55, 1.51, 19.438], [6.464, 1.263, 21.737], [4.717, 8.91, 23.749], [6.467, 7.765, 23.328], [3.903, 0.426, 17.72], [4.712, 7.775, 19.988], [9.966, 7.769, 23.325], [4.803, 5.216, 20.071], [1.119, 7.823, 20.174], [6.464, 2.516, 23.321], [8.218, 5.103, 22.228], [4.716, 6.47, 23.705], [6.498, 5.265, 18.058], [3.084, 2.93, 17.954], [0.395, 8.018, 14.844], [0.124, 0.89, 16.482], [4.712, 7.547, 17.002], [7.156, 2.046, 12.158], [9.833, 0.428, 14.854], [9.866, 5.619, 14.22], [7.825, 4.446, 12.587], [3.074, 7.155, 14.887], [8.183, 8.545, 14.006], [2.117, 8.259, 13.938], [9.805, 9.318, 14.081], [8.168, 9.458, 18.35], [4.384, 1.21, 14.206], [6.833, 7.524, 16.261], [9.203, 4.086, 13.792], [1.158, 2.619, 19.593], [8.521, 3.469, 15.479], [8.798, 0.437, 11.068], [5.291, 0.973, 16.087], [6.003, 9.416, 15.022], [6.753, 8.117, 18.499], [3.466, 6.174, 16.412], [6.491, 0.067, 17.981]]}, "structure_after_r2SCAN": {"cell_angstrom": [10.5, 10.5, 29.0], "elements": "O Si O Si O O O O O O Si O Si O O O O Si O Si O O O Si O O Si O O O O Si Si Si O O Si O Si O O O O O O O Si Si Si O Si O Si Si O Si O O O O Si O Si Si O O O O O O Si O O Hf O O O O O O O Hf O O Hf O O Hf Hf Hf Hf O O O O O Hf O O O O O Hf O Hf Hf Hf O Hf O Hf Hf O O O Hf O Hf Hf O O O O Hf O O O O O O Hf O O Hf O O Hf O O Hf Hf O O O O Ti O O O O O O O Ti Ti Ti O Dy Ti O O O Dy O O Ti O", "tags": "10001100010110110101101110011001111100011100111000100111100001000000010011211212221112221112221121211221212112211211211221221222211222112112221111111111111111111111111", "positions_angstrom": [[1.343, 2.799, 10.41], [8.499, 0.38, 6.467], [6.005, 5.307, 8.059], [9.253, 5.872, 7.002], [11.005, -0.304, 17.368], [6.87, 3.696, 10.076], [2.183, 1.842, 8.248], [8.112, 10.235, 7.91], [0.698, 2.908, 6.328], [6.813, 8.706, 8.905], [9.8, 2.844, 7.175], [10.432, 7.882, 18.511], [0.974, 1.671, 9.338], [5.594, 0.103, 7.441], [7.39, 2.349, 17.028], [9.307, 8.754, 9.987], [1.512, 9.627, 7.916], [5.919, 7.324, 11.24], [10.091, 1.973, 8.511], [8.142, 7.828, 9.33], [4.31, 4.087, 9.703], [7.318, 10.379, 5.455], [6.483, 0.694, 9.98], [4.196, 4.726, 11.19], [7.028, 9.969, 12.362], [7.854, 5.862, 6.17], [1.434, 7.113, 6.153], [2.791, 2.296, 12.661], [2.711, 8.517, 9.889], [1.994, 0.681, 5.887], [9.397, 4.352, 7.541], [3.565, 0.93, 12.961], [10.003, 9.965, 10.808], [1.786, 3.274, 11.872], [3.136, 8.317, 12.472], [5.154, 8.669, 10.777], [5.011, 2.874, 6.252], [5.503, 6.865, 5.952], [4.252, 7.87, 5.96], [7.342, 6.963, 10.509], [3.675, 10.671, 11.492], [0.741, 0.259, 10.117], [9.069, 6.907, 8.266], [4.816, 9.271, 5.244], [10.435, 9.343, 12.238], [4.781, 6.211, 11.072], [6.781, 3.577, 11.722], [2.5, 8.381, 8.308], [2.096, 2.129, 6.643], [8.59, 2.023, 6.445], [3.634, 9.082, 11.121], [5.71, 4.23, 5.671], [5.738, 3.947, 8.936], [6.962, 8.805, 13.461], [6.161, 7.542, 12.845], [7.344, 0.691, 11.373], [11.19, 4.208, 17.54], [1.685, 7.072, 7.772], [0.053, 6.23, 6.034], [9.991, 10.393, 6.161], [1.025, 9.971, 6.386], [5.259, 3.945, 12.144], [6.66, 10.376, 8.623], [6.28, 5.552, 6.458], [3.852, 8.416, 7.427], [5.303, 1.534, 5.37], [3.381, 3.003, 6.218], [5.571, 2.79, 7.797], [1.128, 8.597, 5.558], [0.41, 3.342, 12.697], [5.718, 0.02, 5.818], [2.946, 6.941, 5.467], [9.526, 2.205, 18.505], [5.91, 8.714, 17.635], [7.665, 8.749, 21.183], [5.938, 2.14, 19.111], [1.725, 6.738, 17.098], [7.663, 3.502, 21.184], [2.668, 4.655, 11.708], [9.416, 3.176, 22.995], [9.415, 8.428, 22.996], [5.913, 4.617, 21.478], [4.223, 5.077, 17.519], [2.422, -0.341, 19.242], [1.954, 8.638, 17.914], [11.164, 8.75, 21.179], [2.422, 0.734, 22.943], [9.414, 9.865, 21.47], [11.241, 1.121, 18.848], [4.293, 0.985, 18.764], [9.209, 3.762, 17.071], [11.167, 0.776, 20.988], [5.916, 0.734, 22.942], [4.161, 3.504, 21.185], [2.624, 4.64, 15.569], [2.423, 9.368, 16.061], [5.915, 9.864, 21.47], [5.906, -0.432, 19.34], [2.412, 3.174, 23.003], [9.523, 8.533, 15.893], [2.55, 10.518, 13.891], [7.664, 6.027, 20.993], [4.164, 7.28, 22.574], [3.956, 8.125, 17.808], [4.163, 2.027, 22.57], [5.902, 3.646, 17.611], [11.164, 2.03, 22.571], [9.737, 5.768, 16.479], [2.594, 3.591, 17.428], [2.41, 8.427, 22.997], [2.414, 4.615, 21.477], [11.211, 5.97, 18.827], [1.583, 1.891, 16.537], [4.166, 0.78, 20.982], [9.354, -0.266, 19.309], [4.007, 6.477, 19.018], [5.91, 3.174, 22.998], [7.514, 6.128, 18.968], [11.531, 5.855, 15.402], [11.167, 3.499, 21.184], [9.407, 0.737, 22.94], [2.465, 4.837, 19.279], [2.42, 5.987, 22.946], [2.413, 9.866, 21.469], [5.639, 4.313, 15.486], [4.169, 6.03, 20.99], [4.162, 8.755, 21.188], [11.164, 6.026, 20.993], [9.416, 5.986, 22.948], [9.349, 5.12, 19.289], [7.712, 1.06, 18.793], [7.662, 0.777, 20.984], [5.915, 8.424, 22.996], [7.665, 7.278, 22.575], [4.898, -0.035, 17.072], [5.879, 7.359, 19.205], [11.164, 7.282, 22.572], [5.983, 4.802, 19.353], [2.262, 7.351, 19.496], [7.662, 2.029, 22.568], [9.416, 4.616, 21.475], [5.914, 5.984, 22.952], [7.536, 4.948, 17.299], [4.316, 2.438, 17.171], [1.06, 7.713, 14.315], [1.405, 0.37, 15.645], [5.879, 6.939, 16.323], [7.036, 2.037, 12.17], [10.492, 0.078, 14.643], [10.09, 5.638, 13.87], [7.904, 4.414, 12.503], [3.612, 7.096, 14.794], [8.422, 8.129, 13.688], [2.788, 8.497, 14.219], [10.115, 8.912, 14.0], [9.304, 9.069, 17.622], [4.871, 1.15, 13.83], [8.011, 6.824, 15.635], [9.46, 4.066, 13.475], [2.465, 2.156, 18.979], [9.243, 3.334, 15.14], [8.9, 0.642, 11.017], [6.082, 0.911, 15.543], [6.501, 9.341, 14.897], [7.906, 7.717, 17.747], [4.562, 5.67, 15.745], [7.635, -0.299, 17.298]]}, "notes_on_the_results": {"known_limit": "Where our DFT code holds a lanthanide's 4f shell in the core, it uses pslibrary's PAW files with an added f projector. That projector was set by agreement with VASP, so a repeat in VASP isn't wholly independent. "}, "run_times": ["melt and quench of 2 cells with the learned potential PET-MAD, 64 runs (167 atoms): 2,048 to 5,146 s each on 4 vCPUs (AMD EPYC, Intel Xeon).", "r²SCAN relaxation in our DFT code, 127 runs (167 atoms): 100 to 1,174 s each on 16 vCPUs (AMD EPYC, Intel Xeon).", "HSE06 single point in our DFT code, 4 runs (167 atoms): 507 to 1,115 s each on 16 vCPUs (AMD EPYC, Intel Xeon)."]}